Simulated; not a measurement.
{"formula": "AlN", "space_group": "F-43m", "property": "the optical frequencies, with the atoms that move in each", "method": {"name": "lattice dynamics at Γ, starting from the crystal as relaxed in vdW-DF2", "program": "VASP 6.6.1", "run_in": "vdW-DF2", "as_run": ["VASP calculated the vibrations at Γ from displacements in vdW-DF2, for the relaxed crystal."], "in_general": "The harmonic frequencies at the zone centre of the primitive cell are calculated in the ground state's own method and magnetic order, for a metal or an insulator. They leave out the longitudinal shift, anharmonicity and the rest of the zone, so they can't show that a crystal is stable. Against 15 or more crystals' measurements, r²SCAN's and HSE06's highest frequency was typically 2 or 3% off, more if soft. Our DFT code gives the force constants, or VASP the forces on displaced atoms, from which our own scripts take them. The scripts impose the crystal's symmetry and the acoustic sum rule, and find the modes."}, "notes": ["VASP calculated the vibrations at Γ from displacements in vdW-DF2, for the relaxed crystal."], "values": {"lowest_optical_vibration_at_Γ_in_cm⁻¹": 621, "highest_vibration_at_Γ_without_the_longitudinal_shift_in_cm⁻¹": 621}, "structure": {"cell": {"a": 4.44}, "sites": [["Al", "4a", 0, 0, 0], ["N", "4c", 0.25, 0.25, 0.25]], "relaxed_in": "vdW-DF2", "starting_structure": "a calculated one from the Materials Cloud three-dimensional crystals database, as copied in the data set Massive Atomic Diversity"}, "notes_on_the_results": {"notes": ["Optical vibrations at Γ in cm⁻¹: 621 (×3). Its kinetic energy is 66% N and 34% Al. In a polar crystal these are the transverse frequencies.", "Each element's frequency in cm⁻¹, if one of its atoms moved in every primitive cell, all in step, with the other atoms held, as a root mean square over sites and directions: Al 363 and N 504. That leaves out the forces between an atom and its own copies, the nearest 3.1 Å away, so an atom that moved alone could be far faster. The root mean square of all the frequencies at Γ, with the three acoustic ones as zero, is 439 cm⁻¹."]}, "run_times": {"this_calculation": ["VASP, vdW-DF2 forces in one displaced cell for Γ phonons, 2 runs (2 atoms, 432 k-points): 14 to 16 s each on 16 vCPUs."]}}